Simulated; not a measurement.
{"fragment": "MoF5", "formula": "MoF5", "covered_by": "F*, 12 in the cell, or 10.7 a nm²", "face": "Mo(110)", "about": "Part of a network of reactions for the thermal atomic layer deposition of Mo on itself. The slab was cut from the crystal at rev-vdW-DF2's lattice (a = 3.149 Å), and is 6.7 Å thick, with its lowest 50% of atoms held. In rev-vdW-DF2's tests of this slab with Cl, CO and an adatom, a finer k-mesh than the energies' moved an energy of adsorption by up to 0.03 eV (1.5%), a wider cell (where the site was the same) by 0.02 eV (0.8%), and more held layers by 0.02 eV (0.9%), where the percentages are of those energies' mean size. ", "method": "Plane-wave PAW DFT in our DFT code. rev-vdW-DF2 made the structures and vibrations, from starts that learned potentials proposed, and r²SCAN+rVV10, optB88-vdW and RPBE are single points on those structures. optB88-vdW is close kin to rev-vdW-DF2, so their agreement shows little. RPBE has no dispersion, so it binds large fragments too weakly, to the slab and to each other. A star marks what is adsorbed. Energies are electronic, with no zero-point energy unless they say so. PET-MAD ran with D3 dispersion. The slab is Mo64, with its lowest 32 atoms held, in a cell of 1.12 nm² by 27.5 Å, with a dipole correction. Its k-mesh is 2×2 shifted for structures and 3×3 for energies, which are extrapolated from a Gaussian smearing of 0.2 eV. Each energy had a search for lower electronic states. rev-vdW-DF2's also tested for a magnet, and the other methods have spin only where it found one. In a bond or a structure the slab's atoms are marked (s) and the layer's (l), and z is from the slab's highest atom under the layer alone. Atoms count as bonded within 1.22 times the sum of their covalent radii plus 0.1 Å, and hollows of different stacking aren't told apart. Wavenumbers are with the slab held still, so by the reduced mass the stretch of a bond to one of its atoms is too low, by up to about half where that atom is much the lighter. The layer is held still too, so the stretch of a heavy atom's bond to one of its light atoms can be several times too low. The layer's copies are spectators, and whatever the equation names is added to them. Every structure has that same count, which stay whole on the slab but are arranged anew, and its energy is taken against the layer alone, as its own search arranged it, which needn't be the lowest way. What is added can squeeze the spectators into the rest of a small cell, which can cost more than on a wide face at this coverage. Only a metal atom that is added, bare or in a complex, may bond to spectators, and not if one of its ligands is their like. Any other bond to one counts as another species, and so as another step. Whether such a layer would form, or last at a process's temperature, isn't tested here.", "the_layer_alone_in_rev-vdW-DF2": {"copies_by_their_bonds": {"F to 3 Mo": 8, "F to 2 Mo": 4}}, "known_errors": ["Against 9 binding energies of H, O and small molecules on Ru, Rh and Ir, derived from measurements, the mean absolute error was 0.33 eV (29% of the mean size) in rev-vdW-DF2, 0.49 (43%) in r²SCAN+rVV10, 0.33 (29%) in optB88-vdW and 0.29 (25%) in RPBE. In rev-vdW-DF2, all of them were too strong. RPBE's error is mostly that of NH₃ and two alkanes, which it binds too weakly or not at all. In rev-vdW-DF2, 7 differences between them of over 0.2 eV (0.61 on average) were 25% off, and 100% had the right sign. So rev-vdW-DF2 missed our pass mark (0.2 eV and 25%, with differences under 50% off and 85% right in sign). Trends between faces are barely tested. No measured case had a halogen, a precursor or a large ligand, or was on Mo or a compound.", "In all 26 whole reactions that were checked against tabulated enthalpies (of metal halides, carbonyls and RuO₄), all four methods put the way from the gaseous precursor to the film too far uphill, by a mean 1.6 to 1.9 eV a molecule (47% to 57% of the mean size). Their spread doesn't show this error, and how it's shared among the steps is unknown.", "That check is of clean faces. Among spectators only two values were checked, water's binding among O on Ru and CO's barrier to burning among O on Rh (with 0.44 of a layer, against the measured 0.5), and the mean absolute error was 0.18 eV (20% of the mean size) in rev-vdW-DF2, 0.33 (37%) in r²SCAN+rVV10, 0.18 (21%) in optB88-vdW and 0.27 (30%) in RPBE. These are too few for a pass.", "A lower arrangement may exist. A fragment that is no step's reactant has seldom had such a start.", "Of 161 random states and tops on covered faces, a search twice as long from another seed found one lower by over 0.1 eV for 29 (18%), by 1.12 eV at most, and only a higher one for 25. It found one for 1 of the 2 that had none.", "In 14 random cases with no spin in the narrower cells, VASP's r²SCAN+rVV10 gave the saddles' heights over their two ends within 0.008 eV of this program's on average (1.0% of their mean size), and 0.04 eV at worst."], "search": "The learned potential PET-MAD relaxed 56 starts, and then 32 changes to the lowest. The starts brought the free molecule down onto the layer or into a hole in it, or took its poses from the clean face, so a lower form may lie behind a barrier. Some were set aside, as it bonded to a spectator (15 starts); it broke up (8 starts). Another learned potential relaxed the lowest again. DFT relaxed 6 of the proposed structures.", "reaction": "MoF5(g) → MoF5*", "its_energy_eV": {"covered": {"rev-vdW-DF2": -2.64, "r²SCAN+rVV10": -3.1, "optB88-vdW": -2.59, "RPBE": -0.75, "range": "2.35 eV, 104% of their mean size (0.51 eV without RPBE)", "signs": "agree"}, "clean": {"rev-vdW-DF2": -4.0, "r²SCAN+rVV10": -4.52, "optB88-vdW": -4.08, "RPBE": -2.62}}, "rise_from_the_clean_face_eV": {"rev-vdW-DF2": 1.36, "r²SCAN+rVV10": 1.42, "optB88-vdW": 1.5, "RPBE": 1.87, "range": "0.51 eV, 33% of their mean size (0.14 eV without RPBE)", "signs": "agree"}, "entrance": "PET-MAD pressed the molecule through the layer onto the slab and lifted it off in several ways, and DFT relaxed only the highest point of the lowest one or two, with the height of its centre held and springs that keep its bonds from stretching far, which can raise it. A point whose layer then moved by over 0.8 Å is passed over, so the easiest way in may be lower. It lay 2.1 Å from the slab, and at -0.67 eV against the free molecule in rev-vdW-DF2. So no clear barrier over the gas was seen, but the potential may hide one further in. In rev-vdW-DF2 it takes 0.7 eV/Å to hold it there, so it's on a steep slope, and the top lies elsewhere. The layer moved by up to 0.5 Å in that relaxation, so a point further in may lie higher.", "in_rev-vdW-DF2": {"bonded": "Mo to 4 Mo; F to 1 Mo (×4)", "bonded_on_the_clean_face": "Mo to 4 Mo; F to 1 Mo (×4)", "bonds_to_the_slab_Å": {"Mo1–Mo(s)": [2.63, 2.65, 2.96, 2.97], "F2–Mo(s)": [2.17], "F3–Mo(s)": [2.17], "F5–Mo(s)": [2.18], "F6–Mo(s)": [2.12]}, "own_bonds_Å": {"Mo1–F2": 2.01, "Mo1–F3": 1.97, "Mo1–F4": 1.9, "Mo1–F5": 1.97, "Mo1–F6": 2.03}, "bader_charge_e": -1.21, "bader_charges_e": {"Mo1": 1.88, "F2": -0.64, "F3": -0.62, "F4": -0.57, "F5": -0.62, "F6": -0.64}, "work_function_eV": {"the_layer_alone": 5.59, "with_it": 6.69}, "wavenumbers_cm-1": "66 80 141 153 166 180 181 185 230 302 307 310 348 454 471 519 559 618", "to_the_nearest_spectators_Å": ["F5–F(l) 2.37", "F3–F(l) 2.42", "F2–F(l) 2.73"], "structure_Å": "Mo1 0.00 0.00 1.96; F2 1.65 -1.15 2.10; F3 -1.32 -1.46 2.00; F4 0.02 -0.03 3.86; F5 0.88 1.76 2.03; F6 -1.66 1.16 2.01; Mo(s) 1.78 -1.21 -0.07; Mo(s) 0.98 1.33 -0.11; Mo(s) -0.89 -1.34 -0.12; Mo(s) -1.73 1.25 -0.11; F(l) 3.09 2.51 1.60; F(l) -1.22 -3.84 1.57; F(l) 4.13 -0.11 1.61"}, "doubts": ["Some of these results are doubtful; see the notes after them."], "notes_on_the_results": {"doubts": ["In rev-vdW-DF2 2 of 6 starts of MoF5* didn't stay as they were. The lowest of those became MoF4* + F*, 0.27 eV above the given state, which may be short-lived.", "On PET-MAD 8 of 56 starts of MoF5* broke up, so it may split where it reaches the slab, as most of those starts put it in a ready hole in the layer. Its state is only the lowest that stayed whole.", "In rev-vdW-DF2 4 of 5 starts of MoF5* on the clean face didn't stay as they were. The lowest of those became MoF4* + F*, 0.76 eV below the given state, which may be short-lived.", "On PET-MAD 55 of 64 starts of MoF5* on the clean face broke up, so it may split as it lands. Its state is only the lowest that stayed whole."]}, "run_times": ["a search for a fragment's layers with the learned potential PET-MAD (90 atoms): 5,253 s on 16 vCPUs (AMD EPYC).", "anneals by molecular dynamics, and relaxations with a learned potential, and not DFT (76 atoms): 202 s on one shared H100.", "relaxations with a learned potential, and not DFT, 2 runs (76 to 82 atoms): 2 to 3 s each on one shared H100.", "rev-vdW-DF2 relaxation of a slab in our DFT code, 11 runs (76 to 82 atoms): 44 to 1,719 s each on 16 vCPUs (AMD EPYC, Intel Xeon).", "rev-vdW-DF2 single point on a slab in our DFT code, with a search for lower electronic states, 8 runs (76 to 82 atoms): 30 to 957 s each on 16 vCPUs (AMD EPYC, Intel Xeon).", "a search for a fragment's poses with the learned potential PET-MAD (70 atoms): 391 s on 16 vCPUs (AMD EPYC).", "a search for a fragment's poses among spectators with the learned potential PET-MAD (82 atoms): 476 s on 16 vCPUs (Intel Xeon).", "r²SCAN+rVV10 single point on a slab in our DFT code, with a search for lower electronic states, 4 runs (76 to 82 atoms): 131 to 887 s each on 16 vCPUs (AMD EPYC, Intel Xeon).", "optB88-vdW single point on a slab in our DFT code, with a search for lower electronic states, 4 runs (76 to 82 atoms): 52 to 480 s each on 16 vCPUs (AMD EPYC, Intel Xeon).", "RPBE single point on a slab in our DFT code, with a search for lower electronic states, 4 runs (76 to 82 atoms): 43 to 433 s each on 16 vCPUs (AMD EPYC, Intel Xeon).", "rev-vdW-DF2 force constants of an adsorbate by finite differences in our DFT code (82 atoms): 558 s on 16 vCPUs (AMD EPYC).", "rev-vdW-DF2 relaxation with a molecule's height held in our DFT code, with the learned potential PET-MAD choosing the steps, 2 runs (82 atoms): 383 to 540 s each on 16 vCPUs (Intel Xeon)."]}